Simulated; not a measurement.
{"formula": "BaPdF4", "space_group": "I4/mcm", "property": "shifts of the vibrations at Γ with pressure", "method": {"name": "harmonic modes at Γ, from force constants by perturbation theory in r²SCAN, in cells with 2% less and more volume, with the shape and atoms relaxed", "program": "The DFT code, with our own scripts for the modes and their slopes", "known_error": "In our tests on 14 insulators without moments, half of 62 measured slopes, all under 10 cm⁻¹ per GPa, were met within 0.4, and nine in ten within 1.1."}, "notes": ["A Grüneisen parameter is −d ln ν/d ln V, and a slope is that times the frequency over the bulk modulus, both at zero pressure and 0 K.", "In our tests, two codes' Grüneisen parameters differed by up to 0.15 for lines above 170 cm⁻¹, and mostly by up to 0.4 for those from 90 to 150, and none under 90 was compared. For a line near 90 cm⁻¹ that pressure softens fast, they were −5.9 and −4.4.", "Polar modes are taken at their transverse frequencies.", "The remaining notes are on the crystal's structure and ground state.", "In our tests on compounds of Rh, Ir, Pd, Pt or Au with oxygen or a halogen, the gap in r²SCAN was typically 30 to 50% narrower than HSE06's, which may itself be too wide."], "structure": {"cell": {"a": 6.181, "c": 10.881}, "sites": [["Ba", "4a", 0, 0, 0.25], ["Pd", "4d", 0, 0.5, 0], ["F", "16l", 0.1611, 0.6611, 0.128]], "relaxed_in": "r²SCAN", "starting_structure": "a calculated one from the Materials Project"}, "values": {"highest_mode_slope_cm-1_per_GPa": 7.0, "highest_mode_gruneisen_parameter": 0.85, "least_gruneisen_parameter_of_modes_from_50_cm-1": -3.9, "modes": [{"frequency_cm-1": 58, "symmetry": "A2g", "allowed_in": "neither Raman nor infrared", "gruneisen_parameter": -3.4, "slope_cm-1_per_GPa": -3.2, "kinetic_energy_and_motion": "Ba 88%"}, {"frequency_cm-1": 75, "symmetry": "Eg", "allowed_in": "Raman", "gruneisen_parameter": -3.9, "slope_cm-1_per_GPa": -4.8, "kinetic_energy_and_motion": "F 94%; turns PdF₄ groups"}, {"frequency_cm-1": 84, "symmetry": "Eu", "allowed_in": "infrared", "gruneisen_parameter": 0.6, "slope_cm-1_per_GPa": 0.8, "kinetic_energy_and_motion": "Pd 53%, F 35%; shifts PdF₄ groups"}, {"frequency_cm-1": 91, "symmetry": "B1u", "allowed_in": "neither Raman nor infrared", "gruneisen_parameter": 1.9, "slope_cm-1_per_GPa": 2.8, "kinetic_energy_and_motion": "Pd 62%, F 38%; shifts PdF₄ groups"}, {"frequency_cm-1": 122, "symmetry": "Eu", "allowed_in": "infrared", "gruneisen_parameter": 1.8, "slope_cm-1_per_GPa": 3.5, "kinetic_energy_and_motion": "Pd 57%, Ba 40%"}, {"frequency_cm-1": 129, "symmetry": "Eg", "allowed_in": "Raman", "gruneisen_parameter": 2.0, "slope_cm-1_per_GPa": 4.2, "kinetic_energy_and_motion": "Ba 90%"}, {"frequency_cm-1": 131, "symmetry": "A2u", "allowed_in": "infrared", "gruneisen_parameter": 2.1, "slope_cm-1_per_GPa": 4.4, "kinetic_energy_and_motion": "Ba 57%, Pd 23%, F 20%"}, {"frequency_cm-1": 182, "symmetry": "B1g", "allowed_in": "Raman", "gruneisen_parameter": 2.96, "slope_cm-1_per_GPa": 8.8, "kinetic_energy_and_motion": "F 100%; turns PdF₄ groups"}, {"frequency_cm-1": 192, "symmetry": "Eg", "allowed_in": "Raman", "gruneisen_parameter": 2.86, "slope_cm-1_per_GPa": 8.9, "kinetic_energy_and_motion": "F 97%; turns PdF₄ groups"}, {"frequency_cm-1": 192, "symmetry": "B2g", "allowed_in": "Raman", "gruneisen_parameter": -0.21, "slope_cm-1_per_GPa": -0.7, "kinetic_energy_and_motion": "F 100%; bends PdF₄ groups"}, {"frequency_cm-1": 197, "symmetry": "A2g", "allowed_in": "neither Raman nor infrared", "gruneisen_parameter": 3.12, "slope_cm-1_per_GPa": 10.0, "kinetic_energy_and_motion": "F 88%; turns PdF₄ groups"}, {"frequency_cm-1": 210, "symmetry": "A2u", "allowed_in": "infrared", "gruneisen_parameter": -0.42, "slope_cm-1_per_GPa": -1.4, "kinetic_energy_and_motion": "F 86%; bends PdF₄ groups"}, {"frequency_cm-1": 213, "symmetry": "A1g", "allowed_in": "Raman", "gruneisen_parameter": -0.19, "slope_cm-1_per_GPa": -0.6, "kinetic_energy_and_motion": "F 100%; bends PdF₄ groups"}, {"frequency_cm-1": 229, "symmetry": "Eu", "allowed_in": "infrared", "gruneisen_parameter": 0.38, "slope_cm-1_per_GPa": 1.4, "kinetic_energy_and_motion": "F 85%; bends PdF₄ groups"}, {"frequency_cm-1": 231, "symmetry": "B2u", "allowed_in": "neither Raman nor infrared", "gruneisen_parameter": 1.92, "slope_cm-1_per_GPa": 7.2, "kinetic_energy_and_motion": "F 100%; bends PdF₄ groups"}, {"frequency_cm-1": 236, "symmetry": "B1u", "allowed_in": "neither Raman nor infrared", "gruneisen_parameter": -0.25, "slope_cm-1_per_GPa": -1.0, "kinetic_energy_and_motion": "F 91%; bends PdF₄ groups"}, {"frequency_cm-1": 264, "symmetry": "Eu", "allowed_in": "infrared", "gruneisen_parameter": 1.37, "slope_cm-1_per_GPa": 5.9, "kinetic_energy_and_motion": "F 82%; bends PdF₄ groups"}, {"frequency_cm-1": 292, "symmetry": "A1u", "allowed_in": "neither Raman nor infrared", "gruneisen_parameter": 1.59, "slope_cm-1_per_GPa": 7.5, "kinetic_energy_and_motion": "F 100%; bends PdF₄ groups"}, {"frequency_cm-1": 431, "symmetry": "Eg", "allowed_in": "Raman", "gruneisen_parameter": 0.99, "slope_cm-1_per_GPa": 6.9, "kinetic_energy_and_motion": "F 100%; stretches Pd–F antisymmetrically"}, {"frequency_cm-1": 480, "symmetry": "A2u", "allowed_in": "infrared", "gruneisen_parameter": 0.92, "slope_cm-1_per_GPa": 7.2, "kinetic_energy_and_motion": "F 70%, Pd 30%; stretches Pd–F antisymmetrically"}, {"frequency_cm-1": 481, "symmetry": "B1u", "allowed_in": "neither Raman nor infrared", "gruneisen_parameter": 0.92, "slope_cm-1_per_GPa": 7.2, "kinetic_energy_and_motion": "F 71%, Pd 29%; stretches Pd–F antisymmetrically"}, {"frequency_cm-1": 483, "symmetry": "Eu", "allowed_in": "infrared", "gruneisen_parameter": 0.92, "slope_cm-1_per_GPa": 7.2, "kinetic_energy_and_motion": "F 71%, Pd 29%; stretches Pd–F antisymmetrically"}, {"frequency_cm-1": 505, "symmetry": "B2g", "allowed_in": "Raman", "gruneisen_parameter": 0.83, "slope_cm-1_per_GPa": 6.8, "kinetic_energy_and_motion": "F 100%; stretches Pd–F symmetrically"}, {"frequency_cm-1": 505, "symmetry": "A1g", "allowed_in": "Raman", "gruneisen_parameter": 0.85, "slope_cm-1_per_GPa": 7.0, "kinetic_energy_and_motion": "F 100%; stretches Pd–F symmetrically"}], "bulk_modulus_GPa": 62, "percent_change_of_axes_for_1_percent_of_volume": {"a": 0.36, "c": 0.27}}, "ground_state": {"method": "r²SCAN", "program": "dft", "energy_above_hull_meV_per_atom": 0, "magnetic_order": "none"}, "notes_on_the_results": {"notes": ["A separate calculation of its harmonic spectrum, by frozen waves, found no imaginary mode at its own wavevectors."]}, "run_times": {"this_property": ["r²SCAN relaxation in a fixed cell, 5 runs (12 atoms, 200 k-points): from 6 s (1 step) to 9 s (3 steps) on 16 vCPUs (AMD EPYC), summing to 38 s.", "r²SCAN DFPT Γ-point phonons with their ground state, 3 runs (12 atoms, 75 k-points): 15 to 19 s each on 16 vCPUs (AMD EPYC), summing to 52 s.", "Together these used 24 vCPU-minutes."]}}